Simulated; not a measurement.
{"formula": "GdAlO3", "space_group": "Pnma", "property": "the electronic and static permittivities, Born charges and optical vibrations at Γ", "method": {"name": "the dielectric response, starting from the crystal as relaxed in r²SCAN+D3", "program": "our DFT code", "run_in": "PBEsol", "as_run": ["Perturbation theory here doesn't take r²SCAN+D3 with spin, so the crystal was relaxed again in PBEsol. Its cell is then 0.5% larger, and its gap on the k-mesh is 3.49 eV."], "in_general": "Perturbation theory gives the electronic permittivity and Born charges, without dispersion corrections. Where it can't take the ground state's functional, the crystal is relaxed in another. Harmonic vibrations give the ions' part. Against measurements, r²SCAN's electronic permittivity was typically 5% off (HSE06's 2%), at worst 31% high or 66% low, and the top frequency 3%. Across 120 crystals, r²SCAN's static permittivity was typically 4% off below 20, and 21% above. Our DFT code gives the electrons' response and force constants. A repeat uses VASP. Our own scripts take slopes where VASP gives only forces or Berry phases, impose symmetry and sum rules, find the modes, and apply Gonze and Lee's formulas.", "caveats": ["In our tests on other crystals, without a U, PBEsol's electronic permittivity was typically 10% above measurement, and more at narrow gaps."]}, "notes": ["Our DFT code calculated the response to a field and the vibrations at Γ by perturbation theory in PBEsol, for the relaxed crystal, in its magnetic order."], "values": {"electronic_permittivity": 4.57, "static_permittivity": 19.9, "refractive_index": 2.138, "birefringence": 0.034, "lowest_optical_vibration_at_Γ_in_cm⁻¹": 95, "highest_vibration_at_Γ_without_the_longitudinal_shift_in_cm⁻¹": 723, "highest_vibration_at_Γ_with_the_longitudinal_shift_in_cm⁻¹": 725}, "structure": {"cell": {"a": 5.283, "b": 7.419, "c": 5.233}, "sites": [["Gd", "4c", 0.038, 0.25, 0.4915], ["Al", "4a", 0, 0, 0], ["O", "4c", 0.4859, 0.25, 0.5735], ["O", "8d", 0.2156, 0.5391, 0.7161]], "relaxed_in": "r²SCAN+D3", "starting_structure": "a measured one from the Crystallography Open Database"}, "notes_on_the_results": {"notes": ["Perturbation theory here doesn't take r²SCAN+D3 with spin, so the crystal was relaxed again in PBEsol. Its cell is then 0.5% larger, and its gap on the k-mesh is 3.49 eV. In our tests on other crystals, without a U, PBEsol's electronic permittivity was typically 10% above measurement, and more at narrow gaps.", "Electronic permittivity ε∞, with the ions held: 4.57 along a, 4.50 along b and 4.64 along c, with a mean of 4.57. Well below the gap and above the vibrations, the mean gives a refractive index of 2.138, and the birefringence is 0.034.", "Born charges in e, as means over directions: Gd +4.11, Al +2.98, O1 −2.37 (principal values −2.67, −2.34 and −2.10), O2 −2.36.", "Static permittivity, with the ions free and the cell held: 20.1 along a, 19.1 along b and 20.5 along c, with a mean of 19.9. Of the 15.3 that the ions add to the mean, 3.39 comes from the vibration at 202 cm⁻¹ (kinetic energy 51% O, 31% Gd and 18% Al), 3.23 from that at 198 cm⁻¹ (54% O, 30% Gd and 16% Al) and 3.14 from that at 204 cm⁻¹ (48% O, 33% Gd and 18% Al). The lowest vibration that adds 0.1 or more is at 127 cm⁻¹ (90% Gd), and adds 0.26. The polar vibrations' mean frequency, weighted by what each adds and taken over inverse squares, is 231 cm⁻¹.", "Optical vibrations at Γ, without the longitudinal shift, run from 95 to 723 cm⁻¹, and number 57. The lowest one's kinetic energy is 95% Gd, and the highest one's 100% O. With the field that a long polar wave brings, the highest frequency in any direction is 725 cm⁻¹, and that vibration's kinetic energy is 65% O and 34% Al."]}, "run_times": {"this_calculation": ["Our DFT code, PBEsol single point, 2 runs (20 atoms, spin-polarised): 47 s (54 k-points) and 1.9 min (200 k-points) on 4 vCPUs (Intel Xeon).", "Our DFT code, PBEsol relaxation (20 atoms, 54 k-points, spin-polarised, 6 steps): 95 s on 16 vCPUs (Intel Xeon).", "Our DFT code, PBEsol single point with band energies, 3 runs (20 atoms, 200 k-points, spin-polarised): from 19 s (bands at 21 k-points) to 37 s (bands at 81 k-points) on 16 vCPUs (AMD EPYC), summing to 77 s.", "Our DFT code, PBEsol DFPT Γ-point phonons, permittivity and Born charges with their ground state (20 atoms, 54 k-points, 96-point k-mesh for the field's response in a reduced basis, spin-polarised): 4.7 min on 16 vCPUs (AMD EPYC).", "Together these used 2.2 vCPU-hours."]}}